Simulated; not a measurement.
{"formula": "MgCd7Te8", "space_group": "F-43m", "property": "electric field gradients and quadrupole couplings", "method": {"name": "r²SCAN+rVV10", "program": "dft", "known_error": "In our tests on 74 crystals, 83 quadrupole couplings of various elements lay typically 10% from the measured ones, and within 25% four times in five, though small ones can be far off."}, "notes": ["The gradients are for atoms at rest. Vzz is the tensor's principal value of largest size. A site's number counts its element's sites in the structure's order.", "Spin–orbit coupling is left out, which can move the gradients at and beside Te. In our tests it moved some heavy elements' by next to nothing, and Bi's in Bi₂Se₃ by over half.", "The remaining notes are on the crystal's structure and ground state.", "The gap in r²SCAN+rVV10 is typically 20 to 30% too narrow, by our tests.", "With spin–orbit coupling a gap in r²SCAN+rVV10 is usually too narrow, so it needn't be nearer the real one than the gap without."], "caution": "Some of these results are doubtful; see the notes after them.", "structure": {"cell": {"a": 13.013}, "sites": [["Mg", "4a", 0, 0, 0], ["Cd", "4b", 0.5, 0.5, 0.5], ["Cd", "24g", 0.0007, 0.25, 0.25], ["Te", "16e", 0.1236, 0.1236, 0.1236], ["Te", "16e", 0.625, 0.625, 0.625]], "relaxed_in": "r²SCAN+rVV10", "starting_structure": "an ordered model of a disordered alloy, made by putting other elements into a structure from the Materials Project or the Crystallography Open Database and relaxing it with the learned potential PET-OMat"}, "values": {"sites": {"Mg": {"Vzz_1e21_V_per_m2": 0.0}, "Cd1": {"Vzz_1e21_V_per_m2": 0.0}, "Cd2": {"Vzz_1e21_V_per_m2": 0.25, "asymmetry": 0.88, "Vzz_axis": "along ⟨100⟩"}, "Te1": {"Vzz_1e21_V_per_m2": -8.95, "asymmetry": 0.0}, "Te2": {"Vzz_1e21_V_per_m2": -0.2, "asymmetry": 0.0}}}, "ground_state": {"method": "r²SCAN+rVV10", "program": "dft", "energy_above_hull_meV_per_atom": 1, "magnetic_order": "none"}, "notes_on_the_results": {"notes": ["Where the asymmetry is near 1, Vzz's sign and axis say little.", "The remaining notes are on the crystal's structure and ground state.", "The ground state's band edges weren't searched for again with spin–orbit coupling, so its gap with that may be too wide."]}, "run_times": {"this_property": ["r²SCAN+rVV10 single point with electric field gradients (16 atoms, 4×4×4 k-mesh): 22 s on 4 vCPUs (AMD EPYC)."]}}